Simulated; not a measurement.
{"formula": "CdGeAsP", "space_group": "I2_12_12_1", "property": "point defect", "of": {"defect": "Li on Cd's site"}, "method": {"name": "r²SCAN supercell at one k-point, searched from several starting structures in PBEsol, corrected for its size, and set against HSE06's band edges", "program": "VASP 6.6.1, with our DFT code for the band edges and the permittivity, and pydefect 0.10.1 for the correction", "known_error": "Twenty-four acceptors' levels were 0.26 eV from measured ones on average, and mostly too deep; formation energies were 0.5 eV off for Schottky and Frenkel pairs, nearly all in halides, and a like calculation of neutral oxygen vacancies was 0.8 eV off."}, "notes": ["Charges from +1 to −1 were calculated, in a supercell of 48 atoms whose images lie 10.8 Å apart. There, at one mean-value k-point, away from Γ, VASP relaxed nine defect structures with PBEsol, and then, with r²SCAN, the best at each charge that the defect held. A relaxation stops, often at its first step in the second functional, once it is predicted to gain under 4 meV more in the first or 8 meV in the second, and that gain is counted. One that runs out of steps may have up to 50 meV left. The size correction (after Kumagai and Oba) uses a static permittivity of 14.8 to 14.9 by axis.", "Only the nearest neighbours are listed, so longer bonds may be left out."], "values": {"host_band_gap_eV": 1.05, "stable_charges": [0, -1], "transition_levels": [{"charges": "0/-1", "above_valence_band_eV": 0.02, "below_conduction_band_eV": 1.03, "kind": "shallow acceptor"}], "formation_energy_with_fermi_level_at_valence_band_top_eV": {"+1": 1.39, "0": 0.97, "-1": 0.99}, "formation_energy_with_fermi_level_in_mid_gap_eV": 0.46, "growth_for_these_energies": {"favours_the_defect": "most", "chemical_potentials_from_elements_at_0_K_eV": {"Li": -1.29, "Cd": -0.41}, "in_equilibrium_with": ["the phases into which the crystal would decompose, in its place", "solid CdGeAs₂ from the Materials Project", "solid GeAs₂ from the Materials Project", "solid GeAs from the Materials Project", "solid LiCdAs from the Materials Project"]}}, "structure": {"cell": {"a": 5.821, "b": 5.907, "c": 11.077}, "sites": [["Cd", "4c", 0, 0.25, 0.1162], ["Ge", "4c", 0, 0.25, 0.622], ["As", "4a", 0.2748, 0, 0.25], ["P", "4b", 0.25, 0.5369, 0]], "relaxed_in": "r²SCAN", "starting_structure": "a calculated one from the Materials Project"}, "ground_state": {"method": "r²SCAN", "program": "our DFT code", "energy_above_hull_meV_per_atom": 6, "magnetic_order": "none"}, "notes_on_the_results": {"notes": ["Aligned by the mean electrostatic potential, HSE06's valence-band top lies 0.21 eV below r²SCAN's, and its conduction-band bottom 0.17 eV above r²SCAN's, whose gap is 0.67 eV with the supercell's settings. Unless it is said below, a deep level stays put while those edges move, so its depth changes by that edge's shift.", "The level (0/−1) is shallow: no deeper state of its hole was found by a search that began in PBEsol, and a hydrogen-like model with a calculated band mass of 0.28 free-electron masses binds it by roughly 0.018 eV. No positive state was found to be stable in the gap (though the crossing (+1/−1) lies only 0.20 eV inside the valence band).", "At a charge of −1, it has 2 P at 2.47 Å and 2 As at 2.52 Å, where Cd had 2 P at 2.58 Å and 2 As at 2.63 Å.", "At a charge of +1 it or the atoms near it can rearrange, but the best such structure that was found misses being stable by 0.42 eV where it comes nearest: it has 2 P at 2.42 to 2.48 Å and 2 As at 2.53 Å, where Cd had 2 P at 2.58 Å and 2 As at 2.63 Å, and 2 P atoms have moved 0.8 to 0.9 Å off their sites, and two P have formed a bond of 2.25 Å.", "These energies put the crystal 6 meV per atom above its competing phases of other formulas, which is within the functional's error, so it is taken as level with them, which narrows the chemical potentials' range or fixes them.", "With the Fermi level less than 0.06 eV below the conduction-band bottom its energy is below zero, so it would form until it had pushed the Fermi level back.", "The remaining notes are on the crystal's structure and ground state.", "At its size, the gap in r²SCAN is typically 20 to 40% too narrow, by our tests, and can be under half the real one."]}, "run_times": {"this_property": ["Our DFT code, r²SCAN single point (8 atoms, 48 k-points): 10 s on 4 vCPUs (Intel Xeon Platinum 8259CL).", "Our DFT code, HSE06 single point with band energies (8 atoms, 75 k-points, bands at 3 k-points): 67 s on 16 vCPUs (AMD EPYC).", "Our DFT code, r²SCAN single point with band energies (8 atoms, 5×5×5 k-mesh, bands at 4 k-points): 13 s on 4 vCPUs (Intel Xeon).", "Our DFT code, r²SCAN DFPT Γ-point phonons, permittivity and Born charges with their ground state (8 atoms, 200 k-points, further k-points of its own for the field's response): 2.5 min on 16 vCPUs (AMD EPYC).", "pydefect, finite-size charge corrections, 8 runs: 2 to 3 s each on 4 vCPUs, summing to 17 s.", "Its runs, timed or not, include those on the perfect crystal, and any on an element, but not those behind its hull of competing phases."]}}